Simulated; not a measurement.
{"formula": "Na2CaCeTe4", "space_group": "P2/m", "property": "Bader charges", "method": {"name": "r²SCAN+rVV10, with Bader's analysis of the density", "program": "our DFT code", "known_error": "In our tests on over 100 crystals, our DFT code's and VASP's mean charges of an element differed by 0.01 e in the median, and by about 0.3 e at most, in perchlorates, where our DFT code's match a calculation with all the electrons."}, "notes": ["Sites are numbered by element in the order of the structure's list, and are given only where an element's atoms differ by 0.05 e or more.", "A Bader charge is not an oxidation state: in a salt it's usually smaller, and in an alloy it also counts how the atoms share the space.", "Our own script averages the atoms' charges, and gives any maximum of the density on a bond between two like atoms of a non-metal or metalloid to those atoms.", "The values leave out spin–orbit coupling.", "The remaining notes are on the crystal's structure and ground state.", "r²SCAN leaves the 4f electron of trivalent Ce at the Fermi level, which can make an insulator a metal. A partly filled 4f shell has several states in r²SCAN, and a calculation can end in one that is up to 0.1 eV per atom above the lowest.", "Without spin–orbit coupling, a narrow gap in r²SCAN+rVV10 of a compound of Sb, Te, Hg or Tl can be too wide as well as too narrow.", "With spin–orbit coupling a gap in r²SCAN+rVV10 is usually too narrow, so it needn't be nearer the real one than the gap without."], "caution": "The crystal's structure or ground state is in some doubt; see the notes after the results.", "structure": {"cell": {"a": 7.72, "b": 4.513, "c": 7.79, "beta": 109.2}, "sites": [["Na", "1a", 0, 0, 0], ["Na", "1e", 0.5, 0.5, 0], ["Ca", "1f", 0, 0.5, 0.5], ["Ce", "1g", 0.5, 0, 0.5], ["Te", "2m", 0.2547, 0, 0.7376], ["Te", "2n", 0.2608, 0.5, 0.2621]], "relaxed_in": "r²SCAN+rVV10", "starting_structure": "a calculated one from the Alexandria database"}, "values": {"mean_charges_e": {"Na": 0.85, "Ca": 1.46, "Ce": 1.72, "Te": -1.22}, "charges_of_unlike_sites_e": {"Te1": -1.26, "Te2": -1.18}, "mean_basin_volumes_Å3": {"Na": 10.2, "Ca": 14.7, "Ce": 21.3, "Te": 50.0}}, "ground_state": {"method": "r²SCAN+rVV10", "program": "our DFT code", "energy_above_hull_meV_per_atom": 33, "magnetic_order": "none"}, "notes_on_the_results": {"notes": ["The remaining notes are on the crystal's structure and ground state.", "Its Ce comes out tetravalent, with no moment, which is doubtful in a compound without N, O, F or Cl: in our tests Ce was trivalent in all 30 such compounds that had a gap and a measured structure, though most of their formulas ask for that. So the real crystal, if it exists, may have moments on Ce, and then a narrower gap or none, whatever the method's usual error."]}, "run_times": {"this_property": ["Our DFT code, r²SCAN+rVV10 single point with Bader charges (8 atoms, 144 k-points): 61 s on 4 vCPUs (Intel Xeon)."]}}